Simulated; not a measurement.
{"formula": "Cu2Sb2Se5", "space_group": "C2/m", "property": "plasma frequency and Fermi velocity", "method": {"name": "r²SCAN+rVV10", "program": "The DFT code and BoltzTraP2 26.3.1", "known_error": "In our tests on 28 metals, its plasma frequencies missed the measured ones by 13% in the median and were mostly too high, most of all in the magnets Fe and FeSn, at 1.7 and 2.6 times the measured."}, "notes": ["BoltzTraP2 interpolated the bands from 295 irreducible k-points. The sums over the Fermi surface are at 300 K, without spin–orbit coupling. The plasma frequency is Drude's, unscreened. All electrons are taken to have one mean free path λ, which isn't calculated. Correlations that make electrons heavier are left out."], "values": {"plasma_frequency_eV": 2.39, "rms_fermi_velocity_1e5_m_per_s": 3.18, "resistivity_times_mean_free_path_1e-16_ohm_m2": 29.3, "lowest_plasma_frequency_eV": 1.7, "highest_plasma_frequency_eV": 3.13, "resistivity_times_mean_free_path_along_best_axis_1e-16_ohm_m2": 16.9, "resistivity_times_mean_free_path_along_worst_axis_1e-16_ohm_m2": 59.7}, "structure": {"cell": {"a": 17.491, "b": 3.935, "c": 6.485, "beta": 98.25}, "sites": [["Cu", "4i", 0.1284, 0, 0.896], ["Sb", "4i", 0.4284, 0, 0.6652], ["Se", "2a", 0, 0, 0], ["Se", "4i", 0.1536, 0, 0.5474], ["Se", "4i", 0.3279, 0, 0.927]], "relaxed_in": "r²SCAN+rVV10", "starting_structure": "a calculated one from the Alexandria database"}, "ground_state": {"method": "r²SCAN+rVV10", "program": "dft", "energy_above_hull_meV_per_atom": 77, "magnetic_order": "none"}, "notes_on_the_results": {"notes": ["The plasma frequency is 3.13 eV along b, 2.10 at 2° from c and 1.70 at 2° from the normal to the bc plane, with a root mean square of 2.39. On their own k-mesh, these sums have 0.53 states per eV and atom at the Fermi level.", "The resistivity times λ is 16.9 × 10⁻¹⁶ Ω m² along b, 37.5 at 3° from c and 59.7 at 3° from the normal to the bc plane, with a harmonic mean of 29.3."]}, "run_times": {"this_property": ["r²SCAN+rVV10 single point with band energies, 3 runs (9 atoms, 200 k-points): from 10 s (bands at 104 k-points) to 19 s (bands at 295 k-points) on 16 vCPUs (AMD EPYC), summing to 47 s.", "BoltzTraP2, band interpolation and Boltzmann transport, 2 runs (9 atoms, 5 bands): 4 s (104 irreducible k-points) and 4 s (295 irreducible k-points) on 4 vCPUs (AMD EPYC).", "Together these used 13 vCPU-minutes."]}}